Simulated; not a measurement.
{"formula": "Co5Si", "space_group": "P4/mmm", "property": "optical response and colour of a metal", "method": {"name": "r²SCAN", "program": "dft", "known_error": "In our tests on 21 metals, its reflectance near 633 nm missed the measured one by 4 percentage points in the median, but by 19 to 28 in copper, TiN and AuAl₂, and in an earlier test by 38 in VN."}, "notes": ["The spectrum is that of independent particles, without local fields or spin–orbit coupling. The free electrons' damping isn't calculated, but taken as 0.1 eV. The transitions between bands are smeared by 0.1 eV, and their lifetimes, which would smooth peaks and dips, are left out.", "A reflectance is a flat surface's at normal incidence, and the colour is that of its mirror reflection in daylight. They and ε are means over polarisations. The film is free-standing and has that mean ε, and the sunlight is AM1.5G. The sphere is far smaller than the wavelength, and a value for a range is a mean over photon energy. The dip is the lowest clear local minimum from 390 to 750 nm, and its place is only rough.", "These are the figures of the magnetic order that is given, and can change much with that order. The plasma energy and colour can be far off if the moments are false.", "The lowest plasmon is taken as the first energy at which ε₁ rises through zero with an ε₂ under 2, or under 5 if that zero is sharp. The strongest peak of energy loss can lie far higher. Over 8 eV ε₁ often grazes zero, so the plasmon can be many eV wide, and another zero could have counted. Its energy hasn't been tested against measurement.", "The remaining notes are on the crystal's structure and ground state.", "r²SCAN puts the magnetic metals Cr, Fe and Co too low in energy beside many of their compounds, so one that has been made can seem unstable, most of all where that element is among its competing phases.", "r²SCAN can give a metal moments that are too large, or that the real one lacks, and can choose the wrong order."], "values": {"unscreened_plasma_energy_of_free_electrons_eV": 5.61, "least_unscreened_plasma_energy_over_polarisations_eV": 5.17, "polarisation_of_plasmon_and_onset": "across c", "lowest_plasmon_eV": 18.52, "interband_onset_eV": null, "reflectance_percent": {"450 nm": 53, "550 nm": 58, "633 nm": 59, "650 nm": 59}, "permittivity_at_633_nm": {"ε1": -4.2, "ε2": 21}, "dip_in_reflectance": {"wavelength_nm": 440, "reflectance_percent": 52}, "interband_ε2": {"0.5 eV": 58, "0.75 eV": 54, "1 eV": 36, "1.25 eV": 30, "1.5 eV": 28, "2 eV": 20, "3 eV": 15, "5 eV": 5.2}, "plasmonic_quality_−ε1/ε2_at_633_nm": 0.2, "colour_CIELAB": {"L*": 81, "a*": -2, "b*": 4, "C*": 5}, "sunlight_absorbed_by_an_opaque_piece_percent": 36, "daylight_through_a_10_nm_film_percent": 22, "width_of_hyperbolic_range_eV": 0.0, "absorption_of_a_small_sphere_in_water_um2_per_um3": {"400 to 700 nm": 15, "700 to 1350 nm": 4.7}, "mean_interband_ε2_from_800_to_2500_nm": 41}, "structure": {"cell": {"a": 2.654, "c": 9.108}, "sites": [["Co", "1a", 0, 0, 0], ["Co", "2g", 0, 0, 0.3491], ["Co", "2h", 0.5, 0.5, 0.173], ["Si", "1d", 0.5, 0.5, 0.5]], "relaxed_in": "r²SCAN", "starting_structure": "a calculated one from the Alexandria database"}, "ground_state": {"method": "r²SCAN", "program": "dft", "energy_above_hull_meV_per_atom": 58, "magnetic_order": "ferromagnetic"}, "notes_on_the_results": {"notes": ["The free electrons' plasma energy is 5.61 eV (5.8 across c and 5.2 along c). The plasmon is given for light polarised across c, where the crystal conducts best. That polarisation's ε₁ first rises through zero at 5.19 eV, but with an ε₂ of 4.6 that is too damped to count as a plasmon. With such a loss a zero counts only if its width is under a fifth of its energy, and this one's width is 2.29 eV. The lowest zero that is sharp, or has little loss, is the plasmon at 18.52 eV.", "Up to 8 eV, the mean ε₂ of the transitions between bands has a local peak of 7.5 at 7.0 eV. For light polarised across c, the ε₂ of the transitions between bands is already over 1 at 0.3 eV, the lowest energy that is looked at, so no onset is given. A clear window, in which it stays under 1 just above the plasmon, is looked for only where the plasmon lies under 5 eV.", "At 633 nm, depending on the polarisation, it reflects 60% across c and 55% along c, a contrast of 5 points.", "Between 0.5 and 5 eV, a small sphere of it in water absorbs with its most prominent peak at 4.96 eV, where its cross-section for each volume is 82 μm² per μm³ and ε is −1.1 + 4.8i. The sphere's plasmon needs ε₁ near −3.5 and a small ε₂.", "From 5.19 eV to 5.59 eV, ε₁ is negative for one polarisation and positive for another, and that is the widest of several such stretches. But to count as hyperbolic it has to be larger in size than ε₂ in both, and no such range is 0.05 eV wide. Within that stretch it comes nearest at 5.23 eV, where ε is 0.16 + 4.6i across c and −0.17 + 5.9i along c."]}, "run_times": {"this_property": ["r²SCAN single point with independent-particle optics (6 atoms, 1,352 k-points, 676-point k-mesh for the optics, 98 bands, k·p interpolation between the k-points, spin-polarised): 2.1 min on 4 vCPUs (AMD EPYC)."]}}